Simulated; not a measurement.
{"formula": "TiCl2", "space_group": "P-3m1", "property": "relaxed structure and ground state", "method": {"name": "AM05", "program": "VASP 6.6.1", "in_general": "The crystal is relaxed with density functional theory in VASP, a plane-wave PAW code, using AM05, a GGA functional, with spin. DFT starts from a learned potential's guess (PET-MAD or PET-OMat) where that lies near the starting structure, and from the starting structure too where the guess goes far. A few collinear magnetic orders are tried wherever a moment survives, and the relaxation keeps the starting symmetry unless such an order lowers it. All this is at 0 K, for perfectly ordered crystals, without zero-point energy, spin–orbit coupling, a Hubbard U or long-range dispersion forces. VASP gives the energies, forces and stresses, and our own optimiser moves the atoms and the cell, with the stress corrected for the finite cutoff."}, "structure": {"cell": {"a": 3.22, "c": 9.576}, "sites": [["Ti", "1a", 0, 0, 0], ["Cl", "2d", "1/3", "2/3", 0.1664]], "relaxed_in": "AM05", "starting_structure": "a calculated one from the Materials Project", "before_relaxation": {"space_group": "P-3m1", "cell": {"a": 3.527, "c": 6.824}, "sites": [["Ti", "1a", 0, 0, 0], ["Cl", "2d", "1/3", "2/3", 0.2195]]}}, "values": {"volume_Å3_per_atom": 28.65, "density_g_per_cm3": 2.29, "band_gap_eV": 0.0, "magnetic_order": "none"}, "notes_on_the_results": {"notes": ["Relaxed TiCl₂: space group P-3m1, 3 atoms in the primitive cell, 28.65 Å³ per atom, 2.29 g/cm³", "Neighbours: Ti has 6 Cl at 2.45 Å and 6 Ti at 3.22 Å [TiCl₆ octahedron, angles 82 to 98°]. Cl has 3 Ti at 2.45 Å.", "The strongest bonds, judged by their lengths, form layers, and the shortest contact between those is Cl–Cl at 6.65 Å.", "DFT ends in this structure both from the starting structure and from a learned potential's guess.", "Elemental Cl couldn't be calculated in AM05, so there is no formation energy.", "Magnetism: no moments.", "This is the lowest state found from five collinear starts. On the structure to which parallel spins first relaxed, rougher runs with fewer k-points give the states these energies in meV per Ti, by the share of Ti–Ti pairs that are opposed: all at 9.29 Å (0.2 μB on Ti), −5.9; parallel (0.2 μB on Ti), −5.9; no moments, 0. With each relaxed and with the full k-points, none of them keeps its moments.", "Band gap (AM05): none, so it is a metal. The density of states at the Fermi level, averaged over about 0.1 eV, is 0.71 per eV per atom."]}, "run_times": {"this_calculation": ["VASP, AM05 single point, 8 runs (light settings): from 18 s (3 atoms, 108 k-points, spin-polarised) to 15 min (6 atoms, 128 k-points, spin-polarised) on 16 vCPUs, summing to 43 min.", "The learned potential PET-OMat, finite-difference Hessian to precondition DFT's relaxation, 13 runs: from 5 s to 12 s (both of those: 3 atoms) on 4 vCPUs, summing to 1.7 min.", "VASP, AM05 relaxation, 13 runs: from 4.9 min (3 atoms, 144 k-points, spin-polarised, 9 steps) to 94 min (6 atoms, 867 k-points, spin-polarised, 3 steps) on 16 vCPUs, summing to 5.7 h.", "VASP, AM05 single point with band energies (3 atoms, 576 k-points, bands at 172 k-points): 40 s on 16 vCPUs (AMD EPYC).", "Together these used 103 vCPU-hours."]}}